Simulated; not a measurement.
{"series": "Core levels of the products of the adsorption of Hacac on AlN(10-10)", "what_changes": "how the surface is ended", "about": "These values are gathered from the members' own records, and the series may have further members that aren't given here. A pair of members is compared in the methods that have both. The methods disagree on it if two put it in opposite orders, each by more than any stated margin, and it's otherwise too close to tell if one is within that margin. Signs are counted likewise. A percentage is null where the mean size is within the margin. Agreement between methods doesn't show that they're right.", "quantities": [{"quantity": "O 1s binding energy from the clean face's vacuum level, in eV", "methods_and_checks": ["Plane-wave PAW DFT in VASP 6.6.1, as the difference of total energies with and without a core hole, corrected on a surface for the hole's periodic images. Each functional takes the same structure, which r²SCAN+rVV10 in our DFT code relaxed, mostly from a learned potential's proposal. Each element's binding energies are tied to one measured line, so the functionals' agreement on their size shows little, and it's their changes between members that test them. The runs have a frozen core, and on our test molecules r²SCAN's 2p shifts of Al, Si, P and S were on average 6 to 7% larger than all-electron PySCF's, by up to 0.6 eV, and some metals' were off by as large a share or more. A small shift whose initial- and final-state parts nearly cancel can be off by a larger one. A member with unlike atoms of an element gives the sort that its note names. Unless the quantity names an element, that atom can be of another element from one member to the next, as the one that binds comes first. Outside metals each face has its own zero, its vacuum level, so a change of binding energy between faces includes that of their potentials, and spectra wouldn't show it as it stands. Members can differ in their site and coverage, and their own records have the known errors."], "members": [{"member": "bare AlN(10-10)", "note": "1s of O in C5H7O2, bonded to C, and to Al of the surface; the mean of 1 at 535.36 and 1 at 535.92 in r²SCAN; its sort is unchecked against measurements", "r²SCAN": 535.64, "HSE06": 535.56, "PBEsol": 535.79}, {"member": "AlN(10-10), with one NH₂ on each top Al and one H on each top N", "note": "1s of O in C5H7O2 (which has no bond to the surface), bonded to C; its sort is unchecked against measurements", "r²SCAN": 534.92, "HSE06": 534.83, "PBEsol": 534.98}], "agreement": {"margin": 0.1, "all methods": {"on_each_member's_sign": {"agree": 2, "disagree": 0}, "on_each_pair's_order": {"agree": 1, "disagree": 0}}, "HSE06 against r²SCAN": {"on_each_member's_sign": {"agree": 2, "disagree": 0}, "on_each_pair's_order": {"agree": 1, "disagree": 0}, "mean_difference": -0.085, "mean_absolute_difference_as_percent_of_the_mean_size": 0.0, "mean_absolute_difference_in_changes_between_members_as_percent_of_their_mean_size": 1.4}, "PBEsol against r²SCAN": {"on_each_member's_sign": {"agree": 2, "disagree": 0}, "on_each_pair's_order": {"agree": 1, "disagree": 0}, "mean_difference": 0.105, "mean_absolute_difference_as_percent_of_the_mean_size": 0.0, "mean_absolute_difference_in_changes_between_members_as_percent_of_their_mean_size": 12.5}}}, {"quantity": "shift from free Hacac's O bonded to C, in eV", "methods_and_checks": ["Plane-wave PAW DFT in VASP 6.6.1, as the difference of total energies with and without a core hole, corrected on a surface for the hole's periodic images. Each functional takes the same structure, which r²SCAN+rVV10 in our DFT code relaxed, mostly from a learned potential's proposal. Each element's binding energies are tied to one measured line, so the functionals' agreement on their size shows little, and it's their changes between members that test them. The runs have a frozen core, and on our test molecules r²SCAN's 2p shifts of Al, Si, P and S were on average 6 to 7% larger than all-electron PySCF's, by up to 0.6 eV, and some metals' were off by as large a share or more. A small shift whose initial- and final-state parts nearly cancel can be off by a larger one. A member with unlike atoms of an element gives the sort that its note names. Unless the quantity names an element, that atom can be of another element from one member to the next, as the one that binds comes first. Outside metals each face has its own zero, its vacuum level, so a change of binding energy between faces includes that of their potentials, and spectra wouldn't show it as it stands. Members can differ in their site and coverage, and their own records have the known errors."], "members": [{"member": "bare AlN(10-10)", "note": "1s of O in C5H7O2, bonded to C, and to Al of the surface; the mean of 1 at -1.86 and 1 at -1.29 in r²SCAN; counted from free Hacac's O bonded to C; its sort is unchecked against measurements", "HSE06": -1.62, "PBEsol": -1.54}, {"member": "AlN(10-10), with one NH₂ on each top Al and one H on each top N", "note": "1s of O in C5H7O2 (which has no bond to the surface), bonded to C; counted from free Hacac's O bonded to C; its sort is unchecked against measurements", "r²SCAN": -2.29, "HSE06": -2.35, "PBEsol": -2.35}]}, {"quantity": "C 1s binding energy from the clean face's vacuum level, in eV", "methods_and_checks": ["Plane-wave PAW DFT in VASP 6.6.1, as the difference of total energies with and without a core hole, corrected on a surface for the hole's periodic images. Each functional takes the same structure, which r²SCAN+rVV10 in our DFT code relaxed, mostly from a learned potential's proposal. Each element's binding energies are tied to one measured line, so the functionals' agreement on their size shows little, and it's their changes between members that test them. The runs have a frozen core, and on our test molecules r²SCAN's 2p shifts of Al, Si, P and S were on average 6 to 7% larger than all-electron PySCF's, by up to 0.6 eV, and some metals' were off by as large a share or more. A small shift whose initial- and final-state parts nearly cancel can be off by a larger one. A member with unlike atoms of an element gives the sort that its note names. Unless the quantity names an element, that atom can be of another element from one member to the next, as the one that binds comes first. Outside metals each face has its own zero, its vacuum level, so a change of binding energy between faces includes that of their potentials, and spectra wouldn't show it as it stands. Members can differ in their site and coverage, and their own records have the known errors."], "members": [{"member": "bare AlN(10-10)", "note": "1s of C in C5H7O2, bonded to O and 2 C, and to N of the surface; its sort is unchecked against measurements", "r²SCAN": 291.55, "HSE06": 291.63, "PBEsol": 291.64}, {"member": "AlN(10-10), with one NH₂ on each top Al and one H on each top N", "note": "1s of C in C5H7O2 (which has no bond to the surface), bonded to O and 2 C; its sort is unchecked against measurements", "r²SCAN": 290.75, "HSE06": 290.93, "PBEsol": 290.69}], "agreement": {"margin": 0.1, "all methods": {"on_each_member's_sign": {"agree": 2, "disagree": 0}, "on_each_pair's_order": {"agree": 1, "disagree": 0}}, "HSE06 against r²SCAN": {"on_each_member's_sign": {"agree": 2, "disagree": 0}, "on_each_pair's_order": {"agree": 1, "disagree": 0}, "mean_difference": 0.13, "mean_absolute_difference_as_percent_of_the_mean_size": 0.0, "mean_absolute_difference_in_changes_between_members_as_percent_of_their_mean_size": 12.5}, "PBEsol against r²SCAN": {"on_each_member's_sign": {"agree": 2, "disagree": 0}, "on_each_pair's_order": {"agree": 1, "disagree": 0}, "mean_difference": 0.015, "mean_absolute_difference_as_percent_of_the_mean_size": 0.0, "mean_absolute_difference_in_changes_between_members_as_percent_of_their_mean_size": 18.7}}}, {"quantity": "shift from free Hacac's C bonded to O and 2 C, in eV", "methods_and_checks": ["Plane-wave PAW DFT in VASP 6.6.1, as the difference of total energies with and without a core hole, corrected on a surface for the hole's periodic images. Each functional takes the same structure, which r²SCAN+rVV10 in our DFT code relaxed, mostly from a learned potential's proposal. Each element's binding energies are tied to one measured line, so the functionals' agreement on their size shows little, and it's their changes between members that test them. The runs have a frozen core, and on our test molecules r²SCAN's 2p shifts of Al, Si, P and S were on average 6 to 7% larger than all-electron PySCF's, by up to 0.6 eV, and some metals' were off by as large a share or more. A small shift whose initial- and final-state parts nearly cancel can be off by a larger one. A member with unlike atoms of an element gives the sort that its note names. Unless the quantity names an element, that atom can be of another element from one member to the next, as the one that binds comes first. Outside metals each face has its own zero, its vacuum level, so a change of binding energy between faces includes that of their potentials, and spectra wouldn't show it as it stands. Members can differ in their site and coverage, and their own records have the known errors."], "members": [{"member": "bare AlN(10-10)", "note": "1s of C in C5H7O2, bonded to O and 2 C, and to N of the surface; counted from free Hacac's C bonded to O and 2 C (the mean of 2 such atoms, at 292.87 eV in r²SCAN); its sort is unchecked against measurements", "r²SCAN": -1.31, "HSE06": -1.42, "PBEsol": -1.21}, {"member": "AlN(10-10), with one NH₂ on each top Al and one H on each top N", "note": "1s of C in C5H7O2 (which has no bond to the surface), bonded to O and 2 C; counted from free Hacac's C bonded to O and 2 C (the mean of 2 such atoms, at 292.87 eV in r²SCAN); its sort is unchecked against measurements", "r²SCAN": -2.11, "HSE06": -2.12, "PBEsol": -2.16}], "agreement": {"margin": 0.1, "all methods": {"on_each_member's_sign": {"agree": 2, "disagree": 0}, "on_each_pair's_order": {"agree": 1, "disagree": 0}}, "HSE06 against r²SCAN": {"on_each_member's_sign": {"agree": 2, "disagree": 0}, "on_each_pair's_order": {"agree": 1, "disagree": 0}, "mean_difference": -0.06, "mean_absolute_difference_as_percent_of_the_mean_size": 3.5, "mean_absolute_difference_in_changes_between_members_as_percent_of_their_mean_size": 12.5}, "PBEsol against r²SCAN": {"on_each_member's_sign": {"agree": 2, "disagree": 0}, "on_each_pair's_order": {"agree": 1, "disagree": 0}, "mean_difference": 0.025, "mean_absolute_difference_as_percent_of_the_mean_size": 4.4, "mean_absolute_difference_in_changes_between_members_as_percent_of_their_mean_size": 18.8}}}, {"quantity": "shift from free Hacac's C bonded to 3 H and C, in eV", "methods_and_checks": ["Plane-wave PAW DFT in VASP 6.6.1, as the difference of total energies with and without a core hole, corrected on a surface for the hole's periodic images. Each functional takes the same structure, which r²SCAN+rVV10 in our DFT code relaxed, mostly from a learned potential's proposal. Each element's binding energies are tied to one measured line, so the functionals' agreement on their size shows little, and it's their changes between members that test them. The runs have a frozen core, and on our test molecules r²SCAN's 2p shifts of Al, Si, P and S were on average 6 to 7% larger than all-electron PySCF's, by up to 0.6 eV, and some metals' were off by as large a share or more. A small shift whose initial- and final-state parts nearly cancel can be off by a larger one. A member with unlike atoms of an element gives the sort that its note names. Unless the quantity names an element, that atom can be of another element from one member to the next, as the one that binds comes first. Outside metals each face has its own zero, its vacuum level, so a change of binding energy between faces includes that of their potentials, and spectra wouldn't show it as it stands. Members can differ in their site and coverage, and their own records have the known errors."], "members": [{"member": "bare AlN(10-10)", "note": "1s of C in C5H7O2, bonded to 3 H and C; the mean of 1 at -2.36 and 1 at -1.51 in r²SCAN; counted from free Hacac's C bonded to 3 H and C (the mean of 2 such atoms, at 291.05 eV in r²SCAN, which lie from 290.88 to 291.21); its sort is unchecked against measurements", "r²SCAN": -1.94, "HSE06": -1.99, "PBEsol": -1.91}, {"member": "AlN(10-10), with one NH₂ on each top Al and one H on each top N", "note": "1s of C in C5H7O2 (which has no bond to the surface), bonded to 3 H and C; counted from free Hacac's C bonded to 3 H and C (the mean of 2 such atoms, at 291.05 eV in r²SCAN, which lie from 290.88 to 291.21); its sort is unchecked against measurements", "r²SCAN": -1.76, "HSE06": -1.75, "PBEsol": -1.82}], "agreement": {"margin": 0.1, "all methods": {"on_each_member's_sign": {"agree": 2, "disagree": 0}, "on_each_pair's_order": {"agree": 0, "disagree": 0, "too_close_to_tell": 1}}, "HSE06 against r²SCAN": {"on_each_member's_sign": {"agree": 2, "disagree": 0}, "on_each_pair's_order": {"agree": 1, "disagree": 0}, "mean_difference": -0.02, "mean_absolute_difference_as_percent_of_the_mean_size": 1.6, "mean_absolute_difference_in_changes_between_members_as_percent_of_their_mean_size": 33.3}, "PBEsol against r²SCAN": {"on_each_member's_sign": {"agree": 2, "disagree": 0}, "on_each_pair's_order": {"agree": 0, "disagree": 0, "too_close_to_tell": 1}, "mean_difference": -0.015, "mean_absolute_difference_as_percent_of_the_mean_size": 2.4, "mean_absolute_difference_in_changes_between_members_as_percent_of_their_mean_size": 50.0}}}, {"quantity": "shift from free Hacac's C bonded to H and 2 C, in eV", "methods_and_checks": ["Plane-wave PAW DFT in VASP 6.6.1, as the difference of total energies with and without a core hole, corrected on a surface for the hole's periodic images. Each functional takes the same structure, which r²SCAN+rVV10 in our DFT code relaxed, mostly from a learned potential's proposal. Each element's binding energies are tied to one measured line, so the functionals' agreement on their size shows little, and it's their changes between members that test them. The runs have a frozen core, and on our test molecules r²SCAN's 2p shifts of Al, Si, P and S were on average 6 to 7% larger than all-electron PySCF's, by up to 0.6 eV, and some metals' were off by as large a share or more. A small shift whose initial- and final-state parts nearly cancel can be off by a larger one. A member with unlike atoms of an element gives the sort that its note names. Unless the quantity names an element, that atom can be of another element from one member to the next, as the one that binds comes first. Outside metals each face has its own zero, its vacuum level, so a change of binding energy between faces includes that of their potentials, and spectra wouldn't show it as it stands. Members can differ in their site and coverage, and their own records have the known errors."], "members": [{"member": "bare AlN(10-10)", "note": "1s of C in C5H7O2, bonded to H and 2 C; counted from free Hacac's C bonded to H and 2 C; its sort is unchecked against measurements", "r²SCAN": -2.02, "HSE06": -2.01, "PBEsol": -1.96}, {"member": "AlN(10-10), with one NH₂ on each top Al and one H on each top N", "note": "1s of C in C5H7O2 (which has no bond to the surface), bonded to H and 2 C; counted from free Hacac's C bonded to H and 2 C; its sort is unchecked against measurements", "r²SCAN": -2.11, "HSE06": -2.14, "PBEsol": -2.14}], "agreement": {"margin": 0.1, "all methods": {"on_each_member's_sign": {"agree": 2, "disagree": 0}, "on_each_pair's_order": {"agree": 0, "disagree": 0, "too_close_to_tell": 1}}, "HSE06 against r²SCAN": {"on_each_member's_sign": {"agree": 2, "disagree": 0}, "on_each_pair's_order": {"agree": 0, "disagree": 0, "too_close_to_tell": 1}, "mean_difference": -0.01, "mean_absolute_difference_as_percent_of_the_mean_size": 1.0, "mean_absolute_difference_in_changes_between_members_as_percent_of_their_mean_size": null}, "PBEsol against r²SCAN": {"on_each_member's_sign": {"agree": 2, "disagree": 0}, "on_each_pair's_order": {"agree": 0, "disagree": 0, "too_close_to_tell": 1}, "mean_difference": 0.015, "mean_absolute_difference_as_percent_of_the_mean_size": 2.2, "mean_absolute_difference_in_changes_between_members_as_percent_of_their_mean_size": null}}}, {"quantity": "shift from the substrate's own line, of a surface atom that the species has changed, in eV", "methods_and_checks": ["Plane-wave PAW DFT in VASP 6.6.1, as the difference of total energies with and without a core hole, corrected on a surface for the hole's periodic images. Each functional takes the same structure, which r²SCAN+rVV10 in our DFT code relaxed, mostly from a learned potential's proposal. Each element's binding energies are tied to one measured line, so the functionals' agreement on their size shows little, and it's their changes between members that test them. The runs have a frozen core, and on our test molecules r²SCAN's 2p shifts of Al, Si, P and S were on average 6 to 7% larger than all-electron PySCF's, by up to 0.6 eV, and some metals' were off by as large a share or more. A small shift whose initial- and final-state parts nearly cancel can be off by a larger one. A member with unlike atoms of an element gives the sort that its note names. Unless the quantity names an element, that atom can be of another element from one member to the next, as the one that binds comes first. Outside metals each face has its own zero, its vacuum level, so a change of binding energy between faces includes that of their potentials, and spectra wouldn't show it as it stands. Members can differ in their site and coverage, and their own records have the known errors."], "members": [{"member": "bare AlN(10-10)", "note": "2p3/2 of surface Al bonded to 3 N, and to O of the species; its sort is unchecked against measurements", "r²SCAN": 0.49, "HSE06": 0.51, "PBEsol": 0.46}, {"member": "AlN(10-10), with one NH₂ on each top Al and one H on each top N", "note": "1s of surface N bonded to 3 H and Al; its sort is unchecked against measurements", "r²SCAN": 3.18, "HSE06": 3.17, "PBEsol": 2.93}], "agreement": {"margin": 0.1, "all methods": {"on_each_member's_sign": {"agree": 2, "disagree": 0}, "on_each_pair's_order": {"agree": 1, "disagree": 0}}, "HSE06 against r²SCAN": {"on_each_member's_sign": {"agree": 2, "disagree": 0}, "on_each_pair's_order": {"agree": 1, "disagree": 0}, "mean_difference": 0.005, "mean_absolute_difference_as_percent_of_the_mean_size": 0.8, "mean_absolute_difference_in_changes_between_members_as_percent_of_their_mean_size": 1.1}, "PBEsol against r²SCAN": {"on_each_member's_sign": {"agree": 2, "disagree": 0}, "on_each_pair's_order": {"agree": 1, "disagree": 0}, "mean_difference": -0.14, "mean_absolute_difference_as_percent_of_the_mean_size": 7.6, "mean_absolute_difference_in_changes_between_members_as_percent_of_their_mean_size": 8.2}}}]}